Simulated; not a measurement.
{"formula": "LaPu2I6", "space_group": "C2/m", "property": "electric field gradients and quadrupole couplings", "method": {"name": "r²SCAN+rVV10", "program": "dft", "known_error": "In our tests on 74 crystals, none a known magnet or with a U, 83 quadrupole couplings lay typically 10% from the measured ones, but small ones can be far off, and in four salts with nearly degenerate d orbitals Fe's Mössbauer splittings were mostly 1.6 to 3 times too large."}, "notes": ["The gradients are for atoms at rest. Vzz is the tensor's principal value of largest size. A coupling is the size of eQVzz/h, for the isotope's tabulated quadrupole moment Q (Stone, IAEA, INDC(NDS)-0833, 2021). A site's number counts its element's sites in the structure's order.", "Spin–orbit coupling is left out, which can move the gradients at and beside Pu and I. In our tests it moved some heavy elements' by next to nothing, and Bi's in Bi₂Se₃ by over half.", "The gradients are those of the magnetic state, whose order, uneven filling of the orbitals or slight distortion can give a site a gradient or an asymmetry that the structure's symmetry forbids. Where it makes a site's atoms differ, the largest is given. An NQR line leaves out the hyperfine field of that order, which would split it.", "The remaining notes are on the crystal's structure and ground state.", "A partly filled 5f shell has several states in r²SCAN, and a calculation can end in one that is up to 0.1 eV per atom above the lowest, with another gap and another ranking of the magnetic orders. In our tests, r²SCAN's volumes for metals with moments on plutonium ran from 6% too small to 10% too large.", "The ground state's moments on plutonium are the spins alone, without the orbital moments that spin–orbit coupling brings. The real moments on plutonium, and their order, may be quite different, and in many such metals they vanish.", "DFT can miss strong correlation in the 5f bands of plutonium, so the real states at the Fermi level may be quite different.", "Without a U, r²SCAN+rVV10 can turn an insulating oxide or halide with moments into a metal.", "r²SCAN+rVV10 can give a metal moments that are too large, or that the real one lacks, and can choose the wrong order."], "caution": "Some of these results are doubtful; see the notes after them.", "values": {"sites": {"La": {"Vzz_1e21_V_per_m2": -4.03, "asymmetry": 0.31, "isotope": "139La", "quadrupole_coupling_size_MHz": 20.1, "highest_NQR_line_MHz": 4.25}, "Pu": {"Vzz_1e21_V_per_m2": null}, "I1": {"Vzz_1e21_V_per_m2": -2.64, "asymmetry": 0.74, "Vzz_axis": "along b", "isotope": "127I", "quadrupole_coupling_size_MHz": 43.9, "highest_NQR_line_MHz": 12.1}, "I2": {"Vzz_1e21_V_per_m2": 5.52, "asymmetry": 0.32, "Vzz_axis": "at 41° to its shortest bond (to Pu)", "isotope": "127I", "quadrupole_coupling_size_MHz": 91.9, "highest_NQR_line_MHz": 27.0}, "I3": {"Vzz_1e21_V_per_m2": -4.21, "asymmetry": 0.3, "Vzz_axis": "along b", "isotope": "127I", "quadrupole_coupling_size_MHz": 70.1, "highest_NQR_line_MHz": 20.7}}}, "structure": {"cell": {"a": 16.849, "b": 4.172, "c": 10.533, "beta": 107.76}, "sites": [["La", "2a", 0, 0, 0], ["Pu", "4i", 0.3169, 0, 0.6396], ["I", "4i", 0.0309, 0, 0.3148], ["I", "4i", 0.3215, 0, 0.3426], ["I", "4i", 0.3491, 0, 0.9645]], "relaxed_in": "r²SCAN+rVV10", "starting_structure": "a calculated one from the Alexandria database"}, "ground_state": {"method": "r²SCAN+rVV10", "program": "dft", "energy_above_hull_meV_per_atom": 46, "magnetic_order": "ferromagnetic", "kind_of_order_is_decided_in_this_method": false}, "notes_on_the_results": {"notes": ["In 10²¹ V/m², Vzz comes out as +12.3 (asymmetry 0.72) at Pu. That isn't given as a value, since the f shell may be partly filled, and this calculation can't be relied on for which of its orbitals are filled.", "By Löwdin's projections, I1's p orbital along the axis of Vzz holds 1.73 electrons, and the two across it 1.72 each on average; I2's p orbital along the axis of Vzz holds 1.70 electrons, and the two across it 1.71 each on average; I3's p orbital along the axis of Vzz holds 1.74 electrons, and the two across it 1.73 each on average. These counts move charge from anions to cations, so they compare only between sites with like neighbours, and to about 0.03 electron. In our tests an imbalance of under 0.2 electron followed the gradient poorly.", "At La, a coarser mesh of k-points may change the gradient by up to a quarter, or by 0.04 × 10²¹ V/m² where it is small.", "The remaining notes are on the crystal's structure and ground state.", "The crystal's relaxation moved far from the starting structure.", "The magnetic order is undecided, since the lowest states are too close to rank with confidence."]}, "run_times": {"this_property": ["r²SCAN+rVV10 single point with electric field gradients, 2 runs (9 atoms, spin-polarised): 6.0 min (648 k-points) and 8.1 min (1,152 k-points) on 16 vCPUs (Intel Xeon).", "r²SCAN+rVV10 single point (9 atoms, 288 k-points, spin-polarised): 2.5 min on 16 vCPUs (Intel Xeon).", "Together these used 4.4 vCPU-hours."]}}